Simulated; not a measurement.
{"formula": "Cu3Mo4O12", "space_group": "R-3", "property": "band gap", "method": {"name": "HSE06, without phonons or spin–orbit coupling", "program": "dft", "known_error": "In our tests on 44 magnetic insulators of 3d metals, HSE06 missed the measured gap, mostly an edge of absorption, by 0.7 eV on average, and was usually too wide."}, "notes": ["An atomic sphere holds only a third to three quarters of a 4d or 5d ion's spin.", "Coordinates of k are in the reciprocal axes of the conventional cell.", "The remaining notes are on the crystal's structure and ground state.", "r²SCAN binds monovalent Cu in oxides too weakly against divalent Cu and the metal, by about 0.1 eV for each Cu atom in our test against measurement. So it makes Cu₂O unstable against CuO and Cu, though the real one is stable.", "The gap in r²SCAN+U may be too narrow, but a U on Mo or W can also open a gap in a crystal that is really a metal.", "r²SCAN+U can choose the wrong magnetic order, or give one to a crystal that really has none.", "With a U, an order of the d orbitals can distort a crystal far more than it really does."], "caution": "Some of these results are doubtful; see the notes after them.", "values": {"band_gap_eV": 0.33, "gap_type": "direct", "valence_top_at": "zone-boundary point k = (0.5, 0, 0.5)", "conduction_bottom_at": "zone-boundary point k = (0.5, 0, 0.5)", "least_direct_gap_eV": 0.33, "sizes_of_the_largest_moments_within_atomic_spheres_μB": {"Mo": 0.96, "Cu": 0.61}}, "structure": {"cell": {"a": 10.573, "c": 6.485}, "sites": [["Cu", "9d", 0.5, 0, 0.5], ["Mo", "3a", 0, 0, 0], ["Mo", "9e", 0.5, 0, 0], ["O", "18f", 0.014, 0.1579, 0.1672], ["O", "18f", 0.0477, 0.2716, 0.5848]], "relaxed_in": "r²SCAN+U (U = 2.7 eV on Mo)", "starting_structure": "a calculated one from the Materials Project"}, "ground_state": {"method": "r²SCAN+U", "program": "dft", "energy_above_hull_meV_per_atom": 4, "band_gap_eV": 0.24, "magnetic_order": "ferrimagnetic"}, "notes_on_the_results": {"notes": ["Both edges belong to the majority spin.", "HSE06 can hold up moments and open a false gap in a compound of a 4d or 5d metal that is really a metal, as many ruthenates and molybdates are.", "The remaining notes are on the crystal's structure and ground state.", "The crystal's relaxation began in space group Im-3 with 19 atoms in the primitive cell, and didn't keep that symmetry.", "Against the structure on which the magnetic orders were first compared, the lowest one's relaxation shifts atoms by up to 0.06 Å."]}, "run_times": {"this_property": ["HSE06 single point, 2 runs (19 atoms, 32 k-points, spin-polarised): 79 s to 7.4 min each on 16 vCPUs (AMD EPYC).", "PBEsol+U single point, 2 runs (19 atoms, 3×3×3 k-mesh, spin-polarised): 7 to 12 s each on 4 vCPUs (AMD EPYC).", "PBEsol+U search for the lowest filling of the orbitals (19 atoms, 3×3×3 k-mesh, spin-polarised, light settings): 79 s on 4 vCPUs (AMD EPYC).", "HSE06 single point with band energies, 2 runs (19 atoms, 32 k-points, bands at 7 k-points, spin-polarised): 8.0 to 9.1 min each on 16 vCPUs.", "Together these used 7.0 vCPU-hours."]}}